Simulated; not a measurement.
{"formula": "Mg2Pd5Cu", "space_group": "Pbam", "property": "optical response and colour of a metal", "method": {"name": "r²SCAN", "program": "dft", "known_error": "In our tests on 21 metals, its reflectance near 633 nm missed the measured one by 4 percentage points in the median, but by 19 to 28 in copper, TiN and AuAl₂, and in an earlier test by 38 in VN."}, "notes": ["The spectrum is that of independent particles, without local fields or spin–orbit coupling. The free electrons' damping isn't calculated, but taken as 0.1 eV. The transitions between bands are smeared by 0.1 eV, and their lifetimes, which would smooth peaks and dips, are left out.", "A reflectance is a flat surface's at normal incidence, and the colour is that of its mirror reflection in daylight. They and ε are means over polarisations. The film is free-standing and has that mean ε, and the sunlight is AM1.5G. The sphere is far smaller than the wavelength, and a value for a range is a mean over photon energy.", "The lowest plasmon is taken as the first energy at which ε₁ rises through zero with an ε₂ under 2, or under 5 if that zero is sharp."], "structure": {"cell": {"a": 5.385, "b": 10.525, "c": 4.168}, "sites": [["Mg", "4g", 0.173, 0.1351, 0], ["Pd", "2b", 0, 0, 0.5], ["Pd", "4g", 0.1778, 0.3903, 0], ["Pd", "4h", 0.0969, 0.7422, 0.5], ["Cu", "2d", 0, 0.5, 0.5]], "relaxed_in": "r²SCAN", "starting_structure": "a calculated one from the Alexandria database"}, "values": {"unscreened_plasma_energy_of_free_electrons_eV": 4.59, "least_unscreened_plasma_energy_over_polarisations_eV": 4.14, "polarisation_of_plasmon_and_onset": "along a", "lowest_plasmon_eV": null, "interband_onset_eV": null, "reflectance_percent": {"450 nm": 56, "550 nm": 56, "633 nm": 59, "650 nm": 60}, "permittivity_at_633_nm": {"ε1": -6.1, "ε2": 17}, "interband_ε2": {"0.5 eV": 92, "0.75 eV": 41, "1 eV": 28, "1.25 eV": 21, "1.5 eV": 20, "2 eV": 16, "3 eV": 10, "5 eV": 4.8}, "plasmonic_quality_−ε1/ε2_at_633_nm": 0.35, "colour_CIELAB": {"L*": 80, "a*": 2, "b*": 1, "C*": 2}, "sunlight_absorbed_by_an_opaque_piece_percent": 36, "daylight_through_a_10_nm_film_percent": 27, "width_of_hyperbolic_range_eV": 0.0, "absorption_of_a_small_sphere_in_water_um2_per_um3": {"400 to 700 nm": 19, "700 to 1350 nm": 5.8}, "mean_interband_ε2_from_800_to_2500_nm": 35}, "ground_state": {"method": "r²SCAN", "program": "dft", "energy_above_hull_meV_per_atom": 14, "magnetic_order": "none"}, "notes_on_the_results": {"notes": ["The free electrons' plasma energy is 4.59 eV (4.9 along a, 4.7 along b and 4.1 along c). The plasmon is given for light polarised along a, where the crystal conducts best. That polarisation's ε₁ first rises through zero at 7.18 eV, but with an ε₂ of 2.5 that is too damped to count as a plasmon. With such a loss a zero counts only if its width is under a fifth of its energy, and this one's width is 5.86 eV. That polarisation has no plasmon up to 24 eV.", "For light polarised along a, the ε₂ of the transitions between bands is already over 1 at 0.3 eV, the lowest energy that is looked at, so no onset is given.", "At 633 nm, depending on the polarisation, it reflects 60% along a, 61% along b and 56% along c, a contrast of 5 points.", "The absorption of a small sphere of it in water has no strong, clear peak between 0.5 and 5 eV, but rises to 100 μm² per μm³ by 5 eV. The sphere's plasmon needs ε₁ near −3.5 and a small ε₂.", "From 7.19 eV to 7.42 eV, ε₁ is negative for one polarisation and positive for another. But to count as hyperbolic it has to be larger in size than ε₂ in both, and no such range is 0.05 eV wide. Within that stretch it comes nearest at 7.33 eV, where ε is 0.14 + 2.4i along a, 0.07 + 2.4i along b and −0.14 + 2.3i along c."]}, "run_times": {"this_property": ["r²SCAN single point with independent-particle optics (16 atoms, 252 k-points, 126-point k-mesh for the optics, 255 bands, k·p interpolation between the k-points): 2.5 min on 4 vCPUs (AMD EPYC)."]}}